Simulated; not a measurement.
{"formula": "BeZnSi2As4", "space_group": "I-4", "property": "Bader charges", "method": {"name": "r²SCAN, with Bader's analysis of the density", "program": "our DFT code", "known_error": "In our tests on over 100 crystals, our DFT code's and VASP's mean charges of an element differed by 0.01 e in the median, and by about 0.3 e at most, in perchlorates, where our DFT code's match a calculation with all the electrons."}, "notes": ["Sites are numbered by element in the order of the structure's list, and are given only where an element's atoms differ by 0.05 e or more.", "A Bader charge is not an oxidation state: in a salt it's usually smaller, and in an alloy it also counts how the atoms share the space.", "Our own script averages the atoms' charges, and gives any maximum of the density on a bond between two like atoms of a non-metal or metalloid to those atoms.", "The remaining notes are on the crystal's structure and ground state.", "The gap in r²SCAN is typically 20 to 30% too narrow, by our tests."], "values": {"mean_charges_e": {"Be": 1.57, "Zn": 0.56, "Si": 1.32, "As": -1.2}, "charges_of_unlike_sites_e": {"Si1": 1.27, "Si2": 1.38}, "mean_basin_volumes_Å3": {"Be": 2.7, "Zn": 15.2, "Si": 13.4, "As": 29.1}}, "structure": {"cell": {"a": 5.464, "c": 10.812}, "sites": [["Be", "2a", 0, 0, 0], ["Zn", "2c", 0, 0.5, 0.25], ["Si", "2b", 0, 0, 0.5], ["Si", "2d", 0, 0.5, 0.75], ["As", "8g", 0.2373, 0.248, 0.8802]], "relaxed_in": "r²SCAN", "starting_structure": "a calculated one from the Open Quantum Materials Database"}, "ground_state": {"method": "r²SCAN", "program": "our DFT code", "energy_above_hull_meV_per_atom": 10, "magnetic_order": "none"}, "run_times": {"this_property": ["Our DFT code, r²SCAN single point with Bader charges (8 atoms, 245 k-points): 13 s on 4 vCPUs (AMD EPYC)."]}}